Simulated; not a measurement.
{"formula": "BaAgAu4In2", "space_group": "R-3m", "property": "Mössbauer parameters", "of": {"nucleus": "197Au"}, "method": {"name": "r²SCAN", "program": "dft", "known_error": "Those of linear gold(I) were 11 to 38% too small, and those of square-planar gold(III) up to 1.9 mm/s off, most of all where the measured one is near zero."}, "notes": ["Spin–orbit coupling is left out, which can move the gradients at and beside Au and In. In our tests it moved some heavy elements' by next to nothing, and Bi's in Bi₂Se₃ by over half.", "The line was fitted to shifts from −1.47 to +2.45 mm/s, so one outside that range may be further off."], "values": {"sites": {"Au1": {"isomer_shift_mm_per_s": null, "quadrupole_splitting_mm_per_s": 0.74, "Vzz_1e21_V_per_m2": 7.0, "asymmetry": 0, "Vzz_axis": "along c (towards a neighbouring In)"}, "Au2": {"isomer_shift_mm_per_s": null, "quadrupole_splitting_mm_per_s": 0.59, "Vzz_1e21_V_per_m2": 5.55, "asymmetry": 0, "Vzz_axis": "along c (towards a neighbouring Ag)"}}}, "structure": {"cell": {"a": 4.677, "c": 29.505}, "sites": [["Ba", "3a", 0, 0, 0], ["Ag", "3b", 0, 0, 0.5], ["Au", "6c", 0, 0, 0.1368], ["Au", "6c", 0, 0, 0.4033], ["In", "6c", 0, 0, 0.2365]], "relaxed_in": "r²SCAN", "starting_structure": "a calculated one from the Alexandria database"}, "ground_state": {"method": "r²SCAN", "program": "dft", "energy_above_hull_meV_per_atom": 79, "magnetic_order": "none"}, "notes_on_the_results": {"notes": ["The parameters are for atoms at rest. Velocities are for the γ ray of 77.3 keV. The splitting has the sign of eQVzz, for the ground level's tabulated quadrupole moment Q of +547 mb (Stone, IAEA, INDC(NDS)-0833, 2021). A site's number counts its element's sites in the structure's order.", "At Au1 the isomer shift comes out as +2.07 mm/s.", "At Au2 the isomer shift comes out as +5.35 mm/s.", "By Löwdin's projections in the DFT code, Au1's d orbitals hold 9.73 electrons, and dxy + dx²−y² − (dxz + dyz)/2 − dz² is 0.00, with z along the axis of Vzz; Au2's d orbitals hold 9.70 electrons, and dxy + dx²−y² − (dxz + dyz)/2 − dz² is −0.04, with z along the axis of Vzz. These counts move charge from anions to cations, so they compare only between sites with like neighbours, and to about 0.03 electron. A positive imbalance makes Vzz more positive, but uneven p orbitals, which aren't counted, often outweigh it.", "The isomer shift is against a source in Pt, from the density at the nucleus by a straight line that is fitted to the measured shifts of 12 sites. It misses those by nearly a fifth of their range, so the shift isn't given as a value."]}, "run_times": {"this_property": ["r²SCAN single point with electric field gradients (8 atoms, 2,700 k-points): 2.5 min on 4 vCPUs (Intel Xeon).", "r²SCAN single point with electric field gradients on a coarser k-mesh as a check (8 atoms, 1,323 k-points): 65 s on 4 vCPUs (Intel Xeon).", "r²SCAN single point (8 atoms, 578 k-points): 26 s on 4 vCPUs (AMD EPYC).", "Together these used 16 vCPU-minutes."]}}